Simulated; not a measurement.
{"formula": "Pd6Cu5P", "space_group": "Immm", "property": "relaxed structure and formation energy", "method": {"name": "r²SCAN", "program": "dft", "known_error": "On alloys and other crystals with few anions or none in our tests, it missed measured formation enthalpies by 0.05 eV per atom and volumes by 1.5% on average. Its competing phases and elements may have used any of our builds. Put on one zero, their energies agreed within 0.13 meV per atom in nine of ten, but about one magnetic run in fifty ended in another state."}, "notes": ["A learned potential took the relaxation's first steps, and DFT finished it. No distortion of lower symmetry was looked for, except any that an order of spins or orbitals brings, so the crystal may be unstable against one.", "The hull is built from a list of measured and predicted phases of these elements, in the same method. Most of those were relaxed by a learned potential and then loosely by DFT, which in a few left the potential's cell as it was.", "In our tests the cohesive energies of 22 transition metals missed by 0.4 eV per atom on average, and a compound carries its elements' errors in proportion.", "The states at the Fermi level are averaged over about 0.1 eV.", "A label such as Pd1 counts that element's sites, in the structure's order.", "The formation energy is relative to fcc Pd (ferromagnetic in r²SCAN, unlike the real metal; the moments lower that metal by about 10 meV per Pd atom), fcc Cu and black P (measured enthalpies usually start from red P or else from white P, which lies higher).", "Our list of phases has no other structure of this formula, so none was compared."], "values": {"formation_energy_eV_per_atom": -0.234, "energy_above_hull_meV_per_atom": 13, "cohesive_energy_eV_per_atom": 4.19, "band_gap_eV": 0.0, "states_at_fermi_level_per_eV_per_atom": 0.28, "unenhanced_sommerfeld_coefficient_mJ_per_K2_per_mol_of_atoms": 0.66, "density_g_per_cm3": 10.3, "volume_Å3_per_atom": 13.26, "magnetic_order": "none", "dimensions_of_bonding": 3, "is_polar": false, "nearest_neighbours_Å": {"Pd–P": 2.42, "Pd–Cu": 2.51}, "neighbours": {"Pd1": "2 P at 2.49 Å, 6 Cu (2 at 2.63, 2 at 2.70 and 2 at 2.74 Å) and 5 Pd (4 at 2.79 and 1 at 2.85 Å)", "Pd2": "1 P at 2.42 Å, 7 Cu at 2.51 to 2.70 Å and 5 Pd (2 at 2.79, 1 at 2.98 and 2 at 3.00 Å)", "Cu1": "8 Pd (4 at 2.60 and 4 at 2.74 Å) and 4 Cu at 2.78 Å [cuboctahedron]", "Cu2": "8 Pd (2 at 2.63, 2 at 2.65 and 4 at 2.70 Å) and 4 Cu (2 at 2.72 and 2 at 2.78 Å) [cuboctahedron]", "Cu3": "8 Pd (2 at 2.51, 4 at 2.56 and 2 at 2.70 Å) and 2 Cu at 2.72 Å", "P": "8 Pd (4 at 2.42 and 4 at 2.49 Å) [PPd₈ cube]"}, "lowest_mixture_of_other_formulas": [{"formula": "Pd3Cu4", "space_group": "R-3", "share_of_atoms": 0.467, "formation_energy_eV_per_atom": -0.121, "structure_is_from": "Alexandria"}, {"formula": "Pd3P", "space_group": "Pnma", "share_of_atoms": 0.333, "formation_energy_eV_per_atom": -0.509, "structure_is_from": "the Materials Project"}, {"formula": "PdCu3", "space_group": "P4/mmm", "share_of_atoms": 0.2, "formation_energy_eV_per_atom": -0.102, "structure_is_from": "the Materials Project"}], "energy_above_that_mixture_meV_per_atom": 13}, "structure": {"cell": {"a": 4.076, "b": 6.52, "c": 11.973}, "sites": [["Pd", "4g", 0, 0.2816, 0], ["Pd", "8l", 0, 0.2289, 0.341], ["Cu", "2b", 0, 0.5, 0.5], ["Cu", "4i", 0, 0, 0.1576], ["Cu", "4j", 0.5, 0, 0.3082], ["P", "2c", 0.5, 0.5, 0]], "relaxed_in": "r²SCAN", "before_relaxation": {"source": "a calculated one from the Alexandria database", "space_group": "Immm", "cell": {"a": 4.115, "b": 6.639, "c": 12.068}, "sites": [["Pd", "4g", 0, 0.2836, 0], ["Pd", "8l", 0, 0.2276, 0.3412], ["Cu", "2b", 0, 0.5, 0.5], ["Cu", "4i", 0, 0, 0.1567], ["Cu", "4j", 0.5, 0, 0.3073], ["P", "2c", 0.5, 0.5, 0]]}}, "notes_on_the_results": {"notes": ["The relaxed crystal is itself among the listed phases, one from Alexandria.", "No lower state came from starting with parallel spins."]}, "run_times": {"relaxation_and_ground_state": ["The learned potential PET-MAD, first guess at the structure, which DFT may not use (12 atoms): 21 s on 4 vCPUs (AMD EPYC).", "r²SCAN single point, 5 runs (12 atoms): from 11 s (72 k-points, spin-polarised) to 31 s (540 k-points) on 4 vCPUs (AMD EPYC), summing to 97 s.", "r²SCAN relaxation, 2 runs (12 atoms, 6 steps): 12 s (240 k-points) and 18 s (540 k-points) on 16 vCPUs (AMD EPYC).", "r²SCAN single point with band energies (12 atoms, 300 k-points, bands at 233 k-points): 16 s on 16 vCPUs (AMD EPYC).", "Together these used 20 vCPU-minutes."]}}